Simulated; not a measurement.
{"formula": "Pt12ZnIn3", "space_group": "P4/mmm", "property": "orbital make-up of the electronic states", "method": {"name": "r²SCAN, with Löwdin's projections of the states", "program": "our DFT code", "known_error": "In our tests on 61 crystals, our DFT code and VASP agreed within 0.05 eV on a centre and 1 point on a share nine times in ten, but another choice of orbitals often changes a share by 10 to 60% of itself, and typically moves a centre by 0.1 eV, or by 0.3 for an early metal's d and 0.7 for a metal's p."}, "notes": ["Our DFT code projects the states on free atoms' orbitals, made orthogonal by Löwdin's method, and our own script averages over energy, so counts and shares are approximate.", "A shell's centre is the mean energy of the middle 80% of its filled states, over all its element's atoms, and its marks are the means around their 10% and 90% points. Its count includes its share of the bonds, so a formally empty shell has one too.", "In our tests against measurement (in arXiv:1505.05245 and arXiv:2007.11150), r²SCAN put the d states of Zn and Cd 1.6 to 3.2 eV too high.", "Energies are from the Fermi level, and states are counted down to −12 eV, or −17 for Zn 3d, In 5s and In 5p. A shell may have gaps between its marks, so its centre is a mean and needn't be a level. Weight in a distant band can pull a mark far out, and the centre too.", "Densities of states are of both spins, and are converged to about 5%, except beside narrow peaks and in dips. Those at the Fermi level are averaged over about 0.1 eV, so beside a steep edge they take in its tail.", "The rest of the states lies in shells that aren't named, such as most elements' outer s, or in no orbital, as between the atoms. Most metals' empty p shells aren't projected on, so their neighbours' counts and shares take in part of that weight.", "These states are calculated without spin–orbit coupling, which would split In 5p and Pt 5d."], "values": {"filled_shells": {"Pt 5d": {"electrons_per_atom": 9.0, "centre_eV": -3.17, "lower_mark_eV": -5.6, "upper_mark_eV": -1.0}, "Zn 3d": {"electrons_per_atom": 10.0, "centre_eV": -7.03, "lower_mark_eV": -7.3, "upper_mark_eV": -5.7}, "In 5s": {"electrons_per_atom": 1.2, "centre_eV": -6.44, "lower_mark_eV": -9.2, "upper_mark_eV": -0.5}, "In 5p": {"electrons_per_atom": 2.1, "centre_eV": -4.73, "lower_mark_eV": -7.7, "upper_mark_eV": -1.6}}, "states_at_the_fermi_level_per_eV_per_atom": 0.82, "mean_states_per_eV_per_atom_in_ranges_from_the_fermi_level": {"−1.5 to 0 eV": 0.97, "−0.3 to 0 eV": 0.78, "0 to 0.3 eV": 0.65, "0 to 1.5 eV": 0.27}, "shares_at_the_fermi_level_percent": {"Pt 5d": 84, "In 5s": 4, "In 5p": 3, "the rest": 9}, "states_at_the_fermi_level_per_eV_per_atom_of_its_element": {"Pt 5d": 0.91, "Zn 3d": 0.014, "In 5s": 0.16, "In 5p": 0.11}}, "structure": {"cell": {"a": 3.991, "c": 15.894}, "sites": [["Pt", "1a", 0, 0, 0], ["Pt", "1b", 0, 0, 0.5], ["Pt", "2g", 0, 0, 0.246], ["Pt", "4i", 0, 0.5, 0.118], ["Pt", "4i", 0, 0.5, 0.3728], ["Zn", "1c", 0.5, 0.5, 0], ["In", "1d", 0.5, 0.5, 0.5], ["In", "2h", 0.5, 0.5, 0.2451]], "relaxed_in": "r²SCAN", "starting_structure": "a calculated one from the Alexandria database"}, "ground_state": {"method": "r²SCAN", "program": "our DFT code", "energy_above_hull_meV_per_atom": 4, "magnetic_order": "none"}, "notes_on_the_results": {"notes": ["Within 1.5 eV of the Fermi level the density of states, per eV and atom and averaged over about 0.1 eV, is highest (1.59) at −1.45 eV. Within 1.5 eV of the Fermi level it is lowest (0.058) at +0.85 eV."]}, "run_times": {"this_property": ["Our DFT code, r²SCAN single point with density of states (16 atoms, 243 k-points, 1,445-point k-mesh for the density of states): 26 s on 16 vCPUs (AMD EPYC)."]}}